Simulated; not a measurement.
{"formula": "KAuZrTe3", "space_group": "P2_1/m", "property": "refractive index and optical absorption", "method": {"name": "r²SCAN+rVV10 by independent particles, moved to HSE06's gap, without excitons, local fields, phonons or spin–orbit coupling", "program": "dft", "known_error": "In our tests on 54 crystals with direct gaps over 1.2 eV, it missed the refractive index measured below the gap by 3% on average, while Abbe numbers were about a quarter too high, and absorption near the edge was often only half the measured."}, "notes": ["Coordinates of k are in the reciprocal axes of the conventional cell.", "The remaining notes are on the crystal's structure and ground state.", "Without spin–orbit coupling, a narrow gap in r²SCAN+rVV10 of a compound of Sb, Te, Hg or Tl can be too wide as well as too narrow."], "caution": "Some of these results are doubtful; see the notes after them.", "structure": {"cell": {"a": 8.635, "b": 4.175, "c": 10.71, "beta": 110.66}, "sites": [["K", "2e", 0.2402, 0.25, 0.2092], ["Au", "2e", 0.4159, 0.25, 0.8918], ["Zr", "2e", 0.7981, 0.25, 0.3262], ["Te", "2e", 0.4212, 0.25, 0.64], ["Te", "2e", 0.7713, 0.25, 0.0545], ["Te", "2e", 0.9441, 0.25, 0.626]], "relaxed_in": "r²SCAN+rVV10", "starting_structure": "a calculated one from the Alexandria database"}, "values": {"refractive_index_at_long_wavelengths": 3.27, "electronic_permittivity": 10.7, "refractive_index_at_589_nm": 3.62, "refractive_index_at_589_nm_by_polarisation": {"at 10° from a": 3.28, "along b": 3.42, "nearly perpendicular to the ab plane": 4.12}, "birefringence_at_long_wavelengths": 0.562, "birefringence_at_589_nm": 0.836, "abbe_number": null, "onset_of_direct_absorption_at_1_per_μm_eV": 0.86, "onset_above_band_gap_eV": 0.46, "onset_of_direct_absorption_at_10_per_μm_eV": 1.55, "direct_absorption_at_589_nm_per_μm": 13, "efficiency_of_an_ideal_solar_cell_0.5_μm_thick_by_direct_absorption_percent": 8.1}, "ground_state": {"method": "r²SCAN+rVV10", "program": "dft", "energy_above_hull_meV_per_atom": 0, "magnetic_order": "none"}, "notes_on_the_results": {"notes": ["Every transition is moved up by 0.33 eV, which makes the least direct gap 0.53 eV, as in HSE06. The band gap in HSE06 is 0.41 eV, and without phonons nothing is absorbed between the two.", "The transition across r²SCAN+rVV10's least direct gap, at a point near k = (0.01, 0, −0.17), is forbidden or nearly so: its Kane energy 2|p|²/m is under 0.01 eV. The first transition at that point whose mean Kane energy is 1 eV or more lies 0.85 eV higher.", "Direct absorption that is under 1 per μm, but can still matter in a thick piece, begins at the least direct gap of 0.53 eV.", "Some polarisation reaches 1 per μm at 0.64 eV, and at 1.25 eV all of them do, a spread of 0.60 eV. The first polarisation lies along b and the last at 18° from c, 90° apart.", "Up to 8 eV, the mean ε₂, smoothed by 0.1 eV, has peaks of 11 at 2.9 eV and 12 at 4.2 eV.", "Light of 589 nm lies above the direct gap, so the index there is the real part of a complex one, which we haven't tested and which can change fast with the wavelength. The mean index rises by 0.2028 from 656 to 486 nm, for an Abbe number of 13.0, which doesn't count, since the crystal absorbs at or near those wavelengths.", "Sunlight (AM1.5G) offers 66.9 mA/cm² above the band gap of 0.41 eV, of which a film 500 nm thick on a mirror, with no reflection at its front, absorbs 55.9 by direct transitions. With only the radiative loss of a perfect absorber with that gap, a film's efficiency would be 8.1%. That is as uncertain as the absorption near the edge.", "The shift exceeds the gap that it corrects, so the strength of the absorption near the edge is uncertain. If p, d or f levels of Au and Te form a band edge, spin–orbit coupling mixes them, which can brighten a weak or forbidden transition, though not one that parity forbids, and can shrink the spread between polarisations.", "Spin–orbit coupling, which is left out, narrows the least direct gap by 0.09 eV, and may move the onsets by as much.", "Spin–orbit coupling may invert these bands, which would make this spectrum's edge false.", "The onsets share the error of HSE06's gap. In our tests on 27 semiconductors to which it gave under 1 eV, HSE06 missed the measured gap by 0.2 eV on average."]}, "run_times": {"this_property": ["HSE06 single point with band energies, 2 runs (12 atoms, 50 k-points): 23 s (bands at 4 k-points) and 62 s (bands at 9 k-points) on 16 vCPUs.", "r²SCAN+rVV10 single point with independent-particle optics (12 atoms, 168 k-points, 84-point k-mesh for the optics, 162 bands, k·p interpolation between the k-points): 52 s on 16 vCPUs (Intel Xeon).", "r²SCAN+rVV10 single point with independent-particle optics (12 atoms, 168 k-points, 1 k-point for the optics, 26 empty bands): 30 s on 16 vCPUs (Intel Xeon).", "Together these used 45 vCPU-minutes."]}}